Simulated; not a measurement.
{"formula": "Sr3Zn2", "space_group": "P4/mbm", "property": "optical response and colour of a metal", "method": {"name": "r²SCAN", "program": "dft", "known_error": "In our tests on 21 metals, its reflectance near 633 nm missed the measured one by 4 percentage points in the median, but by 19 to 28 in copper, TiN and AuAl₂, and in an earlier test by 38 in VN."}, "notes": ["The spectrum is that of independent particles, without local fields or spin–orbit coupling. The free electrons' damping isn't calculated, but taken as 0.1 eV. The transitions between bands are smeared by 0.1 eV, and their lifetimes, which would smooth peaks and dips, are left out.", "A reflectance is a flat surface's at normal incidence, and the colour is that of its mirror reflection in daylight. They and ε are means over polarisations. The film is free-standing and has that mean ε, and the sunlight is AM1.5G. The sphere is far smaller than the wavelength, and a value for a range is a mean over photon energy.", "The lowest plasmon is taken as the first energy at which ε₁ rises through zero with an ε₂ under 2, or under 5 if that zero is sharp. The strongest peak of energy loss can lie far higher. Over 8 eV ε₁ often grazes zero, so the plasmon can be many eV wide, and another zero could have counted. Its energy hasn't been tested against measurement."], "structure": {"cell": {"a": 8.336, "c": 5.05}, "sites": [["Sr", "2a", 0, 0, 0], ["Sr", "4h", 0.1699, 0.6699, 0.5], ["Zn", "4g", 0.3914, 0.8914, 0]], "relaxed_in": "r²SCAN", "starting_structure": "a calculated one from the Alexandria database"}, "values": {"unscreened_plasma_energy_of_free_electrons_eV": 2.75, "least_unscreened_plasma_energy_over_polarisations_eV": 2.66, "polarisation_of_plasmon_and_onset": "none, as they are those of the mean ε", "lowest_plasmon_eV": 9.49, "interband_onset_eV": null, "reflectance_percent": {"450 nm": 65, "550 nm": 68, "633 nm": 71, "650 nm": 71}, "permittivity_at_633_nm": {"ε1": -9.8, "ε2": 7.7}, "interband_ε2": {"0.5 eV": 62, "0.75 eV": 48, "1 eV": 36, "1.25 eV": 28, "1.5 eV": 15, "2 eV": 7.2, "3 eV": 1.8, "5 eV": 2.5}, "plasmonic_quality_−ε1/ε2_at_633_nm": 1.3, "colour_CIELAB": {"L*": 86, "a*": 1, "b*": 4, "C*": 4}, "sunlight_absorbed_by_an_opaque_piece_percent": 31, "daylight_through_a_10_nm_film_percent": 51, "width_of_hyperbolic_range_eV": 0.0, "absorption_of_a_small_sphere_in_water_um2_per_um3": {"400 to 700 nm": 57, "700 to 1350 nm": 5.1}, "mean_interband_ε2_from_800_to_2500_nm": 35}, "ground_state": {"method": "r²SCAN", "program": "dft", "energy_above_hull_meV_per_atom": 25, "magnetic_order": "none"}, "notes_on_the_results": {"notes": ["The free electrons' plasma energy is 2.75 eV (2.7 across c and 2.9 along c). With the transitions between bands, the lowest plasmon lies at 9.49 eV, where the mean ε₁ rises through zero and ε₂, with the free electrons' part, is 0.47. By axis, the lowest plasmons are: none under 8 eV across c and 3.06 eV along c.", "Up to 8 eV, the mean ε₂ of the transitions between bands has a local peak of 3.8 at 3.8 eV. It is already over 1 at 0.3 eV, the lowest energy that is looked at, so no onset is given. A clear window, in which it stays under 1 just above the plasmon, is looked for only where the plasmon lies under 5 eV.", "Between 0.5 and 5 eV, a small sphere of it in water absorbs with its most prominent peak at 2.99 eV, where its cross-section for each volume is 128 μm² per μm³ and ε is −3.4 + 1.9i for the polarisation that absorbs most. The sphere's plasmon needs ε₁ near −3.5 and a small ε₂.", "From 4.35 eV to 5.00 eV, ε₁ is negative for one polarisation and positive for another, and that is the widest of several such stretches. But to count as hyperbolic it has to be larger in size than ε₂ in both, and no such range is 0.05 eV wide. Within that stretch it comes nearest at 4.72 eV, where ε is −1.1 + 2.3i across c and 0.31 + 3.3i along c."]}, "run_times": {"this_property": ["r²SCAN single point with independent-particle optics (10 atoms, 180 k-points, 45-point k-mesh for the optics, 180 bands, k·p interpolation between the k-points): 66 s on 4 vCPUs (AMD EPYC)."]}}